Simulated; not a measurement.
{"formula": "LaNi3Cu9", "space_group": "C2/m", "property": "optical response and colour of a metal", "method": {"name": "r²SCAN", "program": "dft", "known_error": "In our tests on 21 metals, its reflectance near 633 nm missed the measured one by 4 percentage points in the median, but by 19 to 28 in copper, TiN and AuAl₂, and in an earlier test by 38 in VN."}, "notes": ["The spectrum is that of independent particles, without local fields or spin–orbit coupling. The free electrons' damping isn't calculated, but taken as 0.1 eV. The transitions between bands are smeared by 0.1 eV, and their lifetimes, which would smooth peaks and dips, are left out.", "A reflectance is a flat surface's at normal incidence, and the colour is that of its mirror reflection in daylight. They and ε are means over polarisations. The film is free-standing and has that mean ε, and the sunlight is AM1.5G. The sphere is far smaller than the wavelength, and a value for a range is a mean over photon energy.", "r²SCAN puts the filled d bands of Cu too high, so any transitions from them begin too low, in a true metal by some tenths of an eV. r²SCAN misplaces the f levels of La, so the transitions from or to them are unreliable.", "The lowest plasmon is taken as the first energy at which ε₁ rises through zero with an ε₂ under 2, or under 5 if that zero is sharp. The strongest peak of energy loss can lie far higher. Over 8 eV ε₁ often grazes zero, so the plasmon can be many eV wide, and another zero could have counted. Its energy hasn't been tested against measurement."], "structure": {"cell": {"a": 4.807, "b": 11.888, "c": 6.318, "beta": 110.68}, "sites": [["La", "2a", 0, 0, 0], ["Ni", "2c", 0, 0, 0.5], ["Ni", "4e", 0.25, 0.25, 0], ["Cu", "2d", 0, 0.5, 0.5], ["Cu", "8j", 0.1132, 0.3831, 0.2318], ["Cu", "8j", 0.1606, 0.1786, 0.3534]], "relaxed_in": "r²SCAN", "starting_structure": "a calculated one from the Alexandria database"}, "values": {"unscreened_plasma_energy_of_free_electrons_eV": 3.77, "least_unscreened_plasma_energy_over_polarisations_eV": 3.62, "polarisation_of_plasmon_and_onset": "none, as they are those of the mean ε", "lowest_plasmon_eV": 8.91, "interband_onset_eV": null, "reflectance_percent": {"450 nm": 56, "550 nm": 59, "633 nm": 60, "650 nm": 61}, "permittivity_at_633_nm": {"ε1": -6.1, "ε2": 20}, "interband_ε2": {"0.5 eV": 91, "0.75 eV": 59, "1 eV": 38, "1.25 eV": 32, "1.5 eV": 27, "2 eV": 20, "3 eV": 12, "5 eV": 6.1}, "plasmonic_quality_−ε1/ε2_at_633_nm": 0.3, "colour_CIELAB": {"L*": 81, "a*": -1, "b*": 3, "C*": 3}, "sunlight_absorbed_by_an_opaque_piece_percent": 36, "daylight_through_a_10_nm_film_percent": 23, "width_of_hyperbolic_range_eV": 0.0, "absorption_of_a_small_sphere_in_water_um2_per_um3": {"400 to 700 nm": 17, "700 to 1350 nm": 4.7}, "mean_interband_ε2_from_800_to_2500_nm": 46}, "ground_state": {"method": "r²SCAN", "program": "dft", "energy_above_hull_meV_per_atom": 40, "magnetic_order": "none"}, "notes_on_the_results": {"notes": ["The free electrons' plasma energy is 3.77 eV (4.0 at 32° from c, 3.7 at 12° from a and 3.6 along b). With the transitions between bands, the lowest plasmon lies at 8.91 eV, where the mean ε₁ rises through zero and ε₂, with the free electrons' part, is 2.0.", "The mean ε₂ of the transitions between bands is already over 1 at 0.3 eV, the lowest energy that is looked at, so no onset is given. A clear window, in which it stays under 1 just above the plasmon, is looked for only where the plasmon lies under 5 eV.", "At 633 nm, depending on the polarisation, the reflectance runs from 58 to 63%, a contrast of 5 points.", "The absorption of a small sphere of it in water has no strong, clear peak between 0.5 and 5 eV, but rises to 84 μm² per μm³ by 5 eV. The sphere's plasmon needs ε₁ near −3.5 and a small ε₂."]}, "run_times": {"this_property": ["r²SCAN single point with independent-particle optics (13 atoms, 420 k-points, 201 bands, k·p interpolation between the k-points): 2.6 min on 16 vCPUs (Intel Xeon)."]}}